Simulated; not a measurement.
{"formula": "LaIr2Sn2", "space_group": "I4/mmm", "property": "orbital make-up of the electronic states", "method": {"name": "r²SCAN, with Löwdin's projections of the states", "program": "our DFT code", "known_error": "In our tests on 61 crystals, our DFT code and VASP agreed within 0.05 eV on a centre and 1 point on a share nine times in ten, but another choice of orbitals often changes a share by 10 to 60% of itself, and typically moves a centre by 0.1 eV, or by 0.3 for an early metal's d and 0.7 for a metal's p."}, "notes": ["Our DFT code projects the states on free atoms' orbitals, made orthogonal by Löwdin's method, and our own script averages over energy, so counts and shares are approximate.", "A shell's centre is the mean energy of the middle 80% of its filled states, over all its element's atoms, and its marks are the means around their 10% and 90% points. Its count includes its share of the bonds, so a formally empty shell has one too.", "Energies are from the Fermi level, and states are counted down to −12 eV, or −17 for La 5d, Sn 5s and Sn 5p. A shell may have gaps between its marks, so its centre is a mean and needn't be a level. Weight in a distant band can pull a mark far out, and the centre too.", "Densities of states are of both spins, and are converged to about 5%, except beside narrow peaks and in dips. Those at the Fermi level are averaged over about 0.1 eV, so beside a steep edge they take in its tail.", "The rest of the states lies in shells that aren't named, such as most elements' outer s, or in no orbital, as between the atoms. Most metals' empty p shells aren't projected on, so their neighbours' counts and shares take in part of that weight.", "The d shell of La is wide enough to take in part of the neighbours' states, so its weight in the filled states and at the Fermi level can be too high.", "The f shell of La is empty in the free atom, so its count is mixed in from other states, and its weight in the filled states and at the Fermi level depends much on the projection.", "These states are calculated without spin–orbit coupling, which would split Ir 5d and Sn 5p."], "caution": "The crystal's structure or ground state is in some doubt; see the notes after the results.", "structure": {"cell": {"a": 4.486, "c": 10.983}, "sites": [["La", "2a", 0, 0, 0], ["Ir", "4e", 0, 0, 0.386], ["Sn", "4d", 0, 0.5, 0.25]], "relaxed_in": "r²SCAN", "starting_structure": "a calculated one from the Alexandria database"}, "values": {"filled_shells": {"La 5d": {"electrons_per_atom": 2.1, "centre_eV": -2.59, "lower_mark_eV": -6.7, "upper_mark_eV": -0.3}, "La 4f": {"electrons_per_atom": 0.2, "centre_eV": -1.89, "lower_mark_eV": -4.5, "upper_mark_eV": -0.2}, "Ir 5d": {"electrons_per_atom": 8.1, "centre_eV": -2.83, "lower_mark_eV": -4.6, "upper_mark_eV": -0.9}, "Sn 5s": {"electrons_per_atom": 1.3, "centre_eV": -8.15, "lower_mark_eV": -10.3, "upper_mark_eV": -3.6}, "Sn 5p": {"electrons_per_atom": 2.6, "centre_eV": -3.68, "lower_mark_eV": -7.4, "upper_mark_eV": -0.7}}, "states_at_the_fermi_level_per_eV_per_atom": 0.68, "mean_states_per_eV_per_atom_in_ranges_from_the_fermi_level": {"−1.5 to 0 eV": 0.66, "−0.3 to 0 eV": 0.78, "0 to 0.3 eV": 0.6, "0 to 1.5 eV": 0.54}, "shares_at_the_fermi_level_percent": {"Ir 5d": 47, "La 5d": 20, "Sn 5p": 19, "La 4f": 3, "Sn 5s": 3, "the rest": 9}, "states_at_the_fermi_level_per_eV_per_atom_of_its_element": {"La 5d": 0.66, "La 4f": 0.11, "Ir 5d": 0.8, "Sn 5s": 0.044, "Sn 5p": 0.32}}, "ground_state": {"method": "r²SCAN", "program": "our DFT code", "energy_above_hull_meV_per_atom": 65, "magnetic_order": "none"}, "notes_on_the_results": {"notes": ["Within 1.5 eV of the Fermi level the density of states, per eV and atom and averaged over about 0.1 eV, is highest (0.84) at −0.30 eV. Within 1.5 eV of the Fermi level it is lowest (0.25) at the lower end of that range.", "The remaining notes are on the crystal's structure and ground state.", "The crystal lies 65 meV per atom above another structure of this formula, one built by analogy with a form of LaIr₂Ge₂, in space group P4/nmm."]}, "run_times": {"this_property": ["Our DFT code, r²SCAN single point with density of states (5 atoms, 9×9×9 k-mesh, 16×16×16 k-mesh for the density of states): 51 s on 4 vCPUs (Intel Xeon)."]}}